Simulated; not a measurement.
{"formula": "IrB", "space_group": "P4/nmm", "property": "Bader charges", "method": {"name": "r²SCAN, with Bader's analysis of the density", "program": "our DFT code", "known_error": "In our tests on over 100 crystals, our DFT code's and VASP's mean charges of an element differed by 0.01 e in the median, and by about 0.3 e at most, in perchlorates, where our DFT code's match a calculation with all the electrons."}, "notes": ["A Bader charge is not an oxidation state: in a salt it's usually smaller, and in an alloy it also counts how the atoms share the space.", "Our own script averages the atoms' charges, and gives any maximum of the density on a bond between two like atoms of a non-metal or metalloid to those atoms.", "Electrons between the atoms, as in an electride, count as an atom's unless the density has a maximum there.", "The values leave out spin–orbit coupling."], "structure": {"origin_choice": 2, "cell": {"a": 2.861, "c": 5.22}, "sites": [["Ir", "2c", 0.25, 0.25, 0.3011], ["B", "2a", 0.75, 0.25, 0]], "relaxed_in": "r²SCAN", "starting_structure": "a calculated one from the Alexandria database"}, "values": {"mean_charges_e": {"Ir": -0.42, "B": 0.42}, "mean_basin_volumes_Å3": {"Ir": 16.0, "B": 5.4}}, "ground_state": {"method": "r²SCAN", "program": "our DFT code", "energy_above_hull_meV_per_atom": 44, "magnetic_order": "none"}, "notes_on_the_results": {"notes": ["The remaining notes are on the crystal's structure and ground state.", "The crystal lies 44 meV per atom above another structure of this formula, one built by analogy with a form of CoB, in space group Cmcm."]}, "run_times": {"this_property": ["Our DFT code, r²SCAN single point with Bader charges (4 atoms, 5,054 k-points): 14 s on 4 vCPUs (AMD EPYC)."]}}